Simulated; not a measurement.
{"material": "amorphous SiO₂/largely crystalline HfO₂ with an oxide layer of 50% Ba and 50% La", "family": "dipole layers between amorphous silica and largely crystalline hafnia", "design": {"dopant": "Ba", "codopant": "La", "share": 50}, "added_cations_1e14_per_cm2": {"Ba": 3.63, "La": 3.63}, "method": "Learned potentials made this structure. NEP89 quenched the two films, and PET-MAD relaxed them, and then, with every mass set to 25 u, melted the middle of the stack at 5000 K, held it at 3200 K for 4.5 ps, cooled it to 1400 K in 9 ps and then to 100 K, and relaxed it. r²SCAN at 500 eV (PAW, Γ point, dipole correction) then relaxed it for up to 12 steps, towards 0.12 eV/Å. Atoms tagged 0 stayed where the potentials put them, and those tagged 2 moved as one body. The undoped stacks' and crystalline oxides' values were calculated beforehand in the DFT code, with the same PAW files. A threshold shift is the vacuum step of a blank, which is the same stack with a layer of HfO₂, less this stack's.", "check_against_measurements": "This method missed its check: for six elements, differences between mean shifts were 0.32 V off, where 0.25 was allowed and predicting no change gives 0.44. That supports a large change's direction, and not its size. The other quantities are unchecked. No measured shift was compared for Ba.", "limits": "There is no silicon channel, gate metal or fixed charge, and the layer was put at the interface by hand. The potentials have no explicit long-range electrostatics. PET-MAD's energies favour large dipoles more than r²SCAN's do, so it probably exaggerates differences between layers. The slab's free faces can set its gap. The melt's height is fixed by an assumed volume for each oxide, which the added thickness mostly repeats.", "note": "This is one small glass. Its step scatters from glass to glass by 0.6 to 1.2 V, depending on the layer, so only the mean of many is a prediction. A state's shares are as the DFT code divides it among the atoms, and another division would give other shares.", "zero_of_the_shifts": "The blank only adds HfO₂ to HfO₂, which should shift nothing, yet its vacuum step lies 0.26 ± 0.05 V from that of the stack with no layer, for an unknown cause. So the zero of these shifts is unsure by about that much, and those from the blank were mostly more negative than the measured ones.", "threshold_shift_of_all_cells_V": {"mean": -1.017, "standard_error": 0.071, "cells": 128, "mean_from_the_stack_with_no_layer": -0.752}, "r2SCAN": {"vacuum_step_hafnia_less_silica_eV": -0.451, "slab_gap_eV": 4.104, "highest_filled_state_shares": {"O": 0.94, "Si": 0.02, "Hf": 0.01, "La": 0.03, "Ba": 0.01}, "lowest_empty_state_shares": {"O": 0.4, "Si": 0.0, "Hf": 0.59, "La": 0.02, "Ba": 0.0}, "threshold_shift_V": -1.226, "largest_force_left_eV_per_angstrom": 0.214, "dopants": {"Ba": {"effective_coordination_number": 5.51, "oxygen_bond_angstrom": 2.717, "share_of_its_oxygens_on_Si": 0.86, "share_of_its_oxygens_on_Hf": 0.29}, "La": {"effective_coordination_number": 6.18, "oxygen_bond_angstrom": 2.47, "share_of_its_oxygens_on_Si": 0.29, "share_of_its_oxygens_on_Hf": 0.75}}, "Si_O_Si_bridges": 40, "oxygens_on_one_Si": 16, "O_O_bonds": 0}, "structure_from_the_learned_potentials": {"cell_angstrom": [10.5, 10.5, 30.0], "elements": "O O O O Si O O Si Si Si O O Si O O O O Si Si O O O O O Si Si O Si O O O O O Si Si Si O Si Si Si Si O O O O O O Si O O O O O O O O O O Si Si Si O O Si O O Si O O O Si O O O Hf O O Hf O O O Hf O O Hf O Hf Hf O O O O Hf Hf Hf O O O Hf Hf O O O O O O O Hf Hf Hf Hf O O Hf Hf O O O O Hf O O Hf Hf O Hf O Hf O O O Hf O O O O O O Hf O O O O O O La O O O La O O O Ba O Ba La O Ba Ba O La", "tags": "010010111110011101101110100110101000000001110010011010100001000001101110212112121222212221121112211222222211111112221111121121121212121222221211111111111111111111", "positions_angstrom": [[6.782, 2.084, 7.617], [9.411, 8.265, 10.879], [2.41, 1.189, 8.414], [6.141, 0.869, 5.377], [1.152, 5.939, 12.394], [6.708, 7.78, 6.645], [6.038, 5.261, 12.012], [0.565, 2.494, 11.546], [0.084, 5.114, 9.897], [5.85, 3.942, 12.963], [9.47, 6.222, 15.325], [4.824, 8.987, 5.498], [7.979, 6.825, 7.064], [7.399, 7.969, 15.65], [4.698, 6.081, 10.015], [9.106, 5.747, 10.319], [10.348, 5.186, 8.299], [2.278, 0.54, 9.87], [8.484, 7.247, 10.014], [9.706, 1.882, 8.019], [1.1, 1.161, 10.732], [10.47, 9.941, 12.722], [0.091, 3.549, 10.318], [5.014, 4.557, 7.814], [8.848, 7.693, 15.056], [10.426, 5.354, 6.683], [1.465, 5.712, 6.232], [3.552, 0.88, 15.769], [2.098, 9.447, 9.518], [2.702, 5.34, 8.509], [1.248, 5.855, 10.73], [10.083, 3.88, 6.127], [9.832, 2.406, 12.57], [9.359, 0.531, 8.854], [7.016, 2.098, 6.004], [4.957, 0.007, 6.105], [5.346, 5.989, 5.555], [6.513, 0.741, 8.474], [1.21, 9.049, 8.137], [5.143, 7.518, 6.165], [9.977, 2.309, 6.473], [6.967, 7.228, 10.538], [8.848, 7.977, 13.406], [3.104, 1.64, 14.416], [9.336, 6.486, 6.188], [7.905, 10.429, 8.492], [3.643, 0.874, 10.735], [2.366, 6.455, 7.382], [0.948, 1.643, 6.138], [0.925, 7.557, 12.634], [5.993, 1.371, 9.894], [7.331, 5.355, 7.253], [1.911, 3.056, 12.245], [8.602, 1.874, 5.664], [4.081, 3.425, 9.868], [1.222, 7.476, 7.928], [6.362, 3.542, 5.604], [3.753, 7.246, 7.028], [2.174, 0.802, 6.818], [5.587, 6.682, 11.271], [5.979, 4.816, 6.534], [10.334, 9.829, 8.413], [5.356, 10.391, 7.703], [4.13, 4.898, 9.13], [1.809, 9.721, 6.79], [4.852, 7.802, 12.083], [4.69, 2.121, 10.605], [3.577, 0.885, 5.998], [9.053, 1.066, 10.321], [7.327, 3.488, 13.37], [10.065, 8.456, 12.413], [8.545, 7.534, 8.383], [7.615, 5.552, 22.796], [7.727, 0.285, 15.166], [2.363, 6.672, 23.093], [4.727, 4.108, 14.066], [3.832, 9.813, 15.452], [9.365, 1.42, 23.094], [10.335, 4.435, 17.457], [7.613, 8.079, 22.604], [6.58, 9.273, 20.122], [4.113, 4.088, 24.193], [4.105, 2.831, 22.61], [5.864, 8.044, 24.556], [2.363, 1.423, 23.094], [8.191, 10.268, 17.892], [5.865, 6.67, 23.088], [4.113, 9.337, 24.191], [2.366, 5.238, 24.623], [7.918, 6.258, 18.947], [9.232, 9.195, 20.278], [0.61, 8.078, 22.607], [7.732, 7.667, 20.475], [0.338, 2.656, 20.493], [2.818, 3.624, 13.906], [5.867, 5.236, 24.616], [0.612, 2.829, 22.612], [5.951, 6.756, 20.897], [7.285, 3.1, 20.559], [5.865, 1.42, 23.093], [9.364, 2.793, 24.564], [2.361, 8.045, 24.562], [5.864, 10.484, 24.619], [2.365, 10.486, 24.62], [4.113, 0.306, 22.801], [7.613, 2.828, 22.609], [4.956, 1.493, 16.394], [9.217, 0.074, 16.257], [7.859, 0.221, 19.846], [9.868, 5.451, 19.152], [2.679, 0.857, 19.049], [3.933, 5.971, 18.953], [5.86, 4.396, 17.125], [0.614, 9.334, 24.192], [7.614, 9.333, 24.19], [9.365, 10.483, 24.621], [4.348, 10.419, 18.73], [5.79, 4.136, 19.808], [10.362, 5.118, 12.848], [5.866, 5.85, 18.473], [9.533, 6.696, 20.982], [7.614, 0.304, 22.802], [0.908, 2.797, 16.988], [5.451, 2.681, 17.939], [9.363, 8.042, 24.559], [0.651, 8.164, 20.436], [2.258, 6.946, 21.002], [7.616, 4.086, 24.189], [6.286, 1.413, 20.993], [9.363, 5.236, 24.619], [0.649, 1.748, 18.721], [0.614, 4.085, 24.196], [2.197, 1.76, 20.89], [5.863, 2.796, 24.561], [0.453, 7.106, 18.736], [0.614, 0.302, 22.801], [0.616, 5.55, 22.803], [2.363, 2.795, 24.566], [9.366, 6.669, 23.09], [4.105, 8.081, 22.607], [9.172, 1.467, 20.941], [4.113, 5.554, 22.802], [2.353, 1.137, 16.901], [7.229, 2.061, 18.77], [3.621, 2.748, 18.736], [6.001, 9.487, 16.653], [1.08, 4.404, 19.906], [1.935, 9.561, 19.79], [9.102, 3.916, 20.254], [9.307, 4.02, 14.443], [5.561, 7.75, 18.014], [10.067, 1.914, 15.914], [2.452, 5.582, 13.258], [1.316, 6.626, 16.348], [5.353, 2.642, 11.981], [8.098, 0.378, 12.62], [4.209, 8.344, 20.014], [9.96, 8.779, 15.709], [7.958, 3.375, 10.539], [3.051, 9.34, 12.925], [1.752, 3.964, 15.554], [3.371, 4.465, 20.478]]}, "structure_after_r2SCAN": {"cell_angstrom": [10.5, 10.5, 30.0], "elements": "O O O O Si O O Si Si Si O O Si O O O O Si Si O O O O O Si Si O Si O O O O O Si Si Si O Si Si Si Si O O O O O O Si O O O O O O O O O O Si Si Si O O Si O O Si O O O Si O O O Hf O O Hf O O O Hf O O Hf O Hf Hf O O O O Hf Hf Hf O O O Hf Hf O O O O O O O Hf Hf Hf Hf O O Hf Hf O O O O Hf O O Hf Hf O Hf O Hf O O O Hf O O O O O O Hf O O O O O O La O O O La O O O Ba O Ba La O Ba Ba O La", "tags": "010010111110011101101110100110101000000001110010011010100001000001101110212112121222212221121112211222222211111112221111121121121212121222221211111111111111111111", "positions_angstrom": [[6.782, 2.084, 7.617], [9.429, 8.162, 10.847], [2.41, 1.189, 8.414], [6.141, 0.869, 5.377], [0.99, 5.711, 12.444], [6.708, 7.78, 6.645], [6.002, 5.194, 12.068], [0.515, 2.379, 11.519], [0.052, 5.008, 9.896], [5.764, 3.87, 13.014], [9.682, 6.081, 15.186], [4.824, 8.987, 5.498], [7.979, 6.825, 7.064], [7.382, 7.47, 15.52], [4.71, 6.05, 10.038], [9.065, 5.655, 10.268], [10.348, 5.186, 8.299], [2.284, 0.513, 9.852], [8.473, 7.166, 10.0], [9.706, 1.882, 8.019], [1.073, 1.054, 10.708], [10.562, 9.77, 12.647], [0.052, 3.432, 10.281], [5.014, 4.557, 7.814], [8.883, 7.473, 14.986], [10.426, 5.354, 6.683], [1.465, 5.712, 6.232], [3.367, 0.434, 15.586], [2.13, 9.42, 9.494], [2.702, 5.34, 8.509], [1.224, 5.685, 10.778], [10.083, 3.88, 6.127], [9.811, 2.259, 12.574], [9.359, 0.531, 8.854], [7.016, 2.098, 6.004], [4.957, 0.007, 6.105], [5.346, 5.989, 5.555], [6.513, 0.741, 8.474], [1.21, 9.049, 8.137], [5.143, 7.518, 6.165], [9.977, 2.309, 6.473], [6.966, 7.155, 10.551], [8.829, 7.879, 13.361], [3.04, 1.324, 14.265], [9.336, 6.486, 6.188], [7.905, 10.429, 8.492], [3.637, 0.856, 10.712], [2.366, 6.455, 7.382], [0.948, 1.643, 6.138], [0.86, 7.342, 12.66], [5.979, 1.375, 9.881], [7.331, 5.355, 7.253], [1.868, 2.935, 12.211], [8.602, 1.874, 5.664], [4.068, 3.414, 9.848], [1.222, 7.476, 7.928], [6.362, 3.542, 5.604], [3.753, 7.246, 7.028], [2.174, 0.802, 6.818], [5.598, 6.618, 11.311], [5.979, 4.816, 6.534], [10.334, 9.829, 8.413], [5.356, 10.391, 7.703], [4.13, 4.898, 9.13], [1.809, 9.721, 6.79], [4.862, 7.734, 12.125], [4.673, 2.11, 10.588], [3.577, 0.885, 5.998], [9.052, 1.034, 10.328], [7.218, 3.389, 13.471], [10.066, 8.303, 12.384], [8.545, 7.534, 8.383], [7.373, 4.906, 22.488], [7.619, -0.097, 15.129], [2.121, 6.026, 22.785], [4.585, 3.998, 14.064], [3.57, 9.365, 15.22], [9.123, 0.774, 22.786], [9.763, 3.915, 17.018], [7.371, 7.433, 22.296], [6.299, 8.63, 19.905], [3.871, 3.442, 23.885], [3.863, 2.185, 22.302], [5.621, 7.398, 24.248], [2.121, 0.777, 22.786], [7.844, 9.671, 17.739], [5.623, 6.024, 22.78], [3.87, 8.691, 23.883], [2.124, 4.592, 24.315], [7.671, 5.67, 18.623], [8.977, 8.576, 20.047], [0.368, 7.432, 22.299], [7.495, 7.055, 20.192], [0.079, 1.953, 20.145], [2.725, 3.342, 13.946], [5.624, 4.59, 24.308], [0.369, 2.183, 22.304], [5.718, 6.092, 20.567], [7.128, 2.534, 20.282], [5.622, 0.774, 22.785], [9.122, 2.147, 24.256], [2.119, 7.399, 24.254], [5.621, 9.838, 24.311], [2.122, 9.84, 24.312], [3.871, -0.34, 22.493], [7.371, 2.182, 22.301], [4.809, 0.924, 16.223], [9.064, -0.169, 16.313], [7.559, -0.399, 19.654], [9.564, 4.862, 18.739], [2.442, 0.205, 18.742], [3.665, 5.345, 18.656], [5.628, 3.814, 16.889], [0.371, 8.688, 23.884], [7.372, 8.687, 23.882], [9.122, 9.837, 24.313], [4.098, 9.766, 18.473], [5.581, 3.525, 19.553], [10.145, 4.919, 12.726], [5.619, 5.273, 18.219], [9.287, 6.06, 20.669], [7.372, -0.342, 22.494], [0.734, 2.47, 17.012], [5.291, 2.113, 17.75], [9.121, 7.396, 24.251], [0.394, 7.519, 20.145], [1.983, 6.248, 20.697], [7.373, 3.44, 23.881], [6.058, 0.836, 20.676], [9.121, 4.59, 24.31], [0.278, 0.957, 18.416], [0.372, 3.439, 23.888], [1.931, 1.122, 20.576], [5.62, 2.15, 24.253], [0.234, 6.456, 18.446], [0.372, -0.344, 22.493], [0.374, 4.904, 22.495], [2.12, 2.149, 24.258], [9.124, 6.023, 22.782], [3.863, 7.434, 22.299], [8.925, 0.868, 20.657], [3.871, 4.908, 22.494], [2.149, 0.677, 16.682], [7.111, 1.532, 18.516], [3.443, 2.098, 18.518], [5.851, 8.926, 16.37], [0.87, 3.498, 19.03], [1.681, 8.894, 19.465], [8.973, 3.358, 20.018], [9.252, 3.819, 14.545], [5.272, 7.142, 17.692], [9.947, 1.597, 15.799], [2.184, 5.325, 13.451], [1.504, 6.469, 16.152], [5.303, 2.61, 11.978], [8.159, 0.226, 12.656], [3.962, 7.716, 19.742], [9.876, 8.618, 15.698], [7.96, 3.328, 10.788], [2.863, 9.235, 12.723], [1.705, 3.592, 15.635], [3.117, 3.814, 20.147]]}, "run_times": ["melt and quench of 2 cells with the learned potential PET-MAD, 64 runs (162 atoms): 1,986 to 5,332 s each on 4 vCPUs (AMD EPYC, Intel Xeon).", "r²SCAN relaxation, 128 runs (162 atoms): 138 to 1,000 s each on 16 vCPUs (AMD EPYC, Intel Xeon).", "HSE06 single point, 4 runs (162 atoms): 457 to 751 s each on 16 vCPUs (AMD EPYC)."]}